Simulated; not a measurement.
{"formula": "AgPu(PO4)2", "space_group": "P-1", "property": "Bader charges", "method": {"name": "r²SCAN+U (U = 1 eV on Pu), with Bader's analysis of the density", "program": "our DFT code", "known_error": "In our tests on over 100 crystals, our DFT code's and VASP's mean charges of an element differed by 0.01 e in the median, and by about 0.3 e at most, in perchlorates, where our DFT code's match a calculation with all the electrons."}, "notes": ["Sites are numbered by element in the order of the structure's list, and are given only where an element's atoms differ by 0.05 e or more.", "A Bader charge is not an oxidation state: in a salt it's usually smaller, and in an alloy it also counts how the atoms share the space.", "Our own script averages the atoms' charges, and gives any maximum of the density on a bond between two like atoms of a non-metal or metalloid to those atoms.", "The values leave out spin–orbit coupling.", "The remaining notes are on the crystal's structure and ground state.", "An order of f orbitals can distort a crystal far more here than it really does.", "r²SCAN+U can choose the wrong magnetic order, or give one to a crystal that really has none."], "caution": "The crystal's structure or ground state is in some doubt; see the notes after the results.", "structure": {"cell": {"a": 4.73, "b": 5.516, "c": 7.552, "alpha": 79.02, "beta": 87.06, "gamma": 65.69}, "sites": [["Ag", "1a", 0, 0, 0], ["Pu", "1b", 0, 0, 0.5], ["P", "2i", 0.3606, 0.3129, 0.7376], ["O", "2i", 0.229, 0.2529, 0.9188], ["O", "2i", 0.2659, 0.2117, 0.5838], ["O", "2i", 0.2747, 0.8374, 0.2537], ["O", "2i", 0.2756, 0.6187, 0.6834]], "relaxed_in": "r²SCAN+U (U = 1 eV on Pu)", "starting_structure": "a calculated one from the Alexandria database"}, "values": {"mean_charges_e": {"Ag": 1.14, "Pu": 2.67, "P": 3.88, "O": -1.45}, "charges_of_unlike_sites_e": {"O1": -1.42, "O2": -1.48, "O3": -1.42, "O4": -1.47}, "mean_basin_volumes_Å3": {"Ag": 18.9, "Pu": 16.3, "P": 2.9, "O": 16.1}}, "ground_state": {"method": "r²SCAN+U", "program": "our DFT code", "energy_above_hull_meV_per_atom": 35, "magnetic_order": "antiferromagnetic"}, "notes_on_the_results": {"notes": ["The basins leave out 3% of the cell, where the density is under 0.001 electrons per bohr³.", "The remaining notes are on the crystal's structure and ground state.", "The crystal's relaxation began in space group C2/m with 12 atoms in the primitive cell, and didn't keep that symmetry.", "The ground state's moments on plutonium are the spins alone, without the orbital moments that spin–orbit coupling brings. The real moments on plutonium, and their order, may be quite different, or they may vanish.", "Against the structure on which the magnetic orders were first compared, the lowest one's relaxation strains the crystal by up to 11.5% and shifts atoms by up to 0.39 Å.", "The crystal has moments on Ag, which has no U, and in our tests on such compounds the gap in r²SCAN+U was typically a third of HSE06's."]}, "run_times": {"this_property": ["Our DFT code, r²SCAN+U single point with Bader charges (24 atoms, 120 k-points, spin-polarised): 3.1 min on 16 vCPUs (Intel Xeon)."]}}